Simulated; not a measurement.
{"film": "MoSi2", "face": "tetragonal MoSi₂(112)", "precursor": "Mo((CH3)3CN)2(N(CH3)2)2", "co_reactants": ["SiH4"], "about": "A calculated cycle of thermal atomic layer deposition (ALD), in growth on one face of the film itself, so it says nothing of nucleation on another material. Its values are calculated, and use a measurement only where they say so. The precursor and the process may never have been tried, and volatility wasn't calculated. * marks an adsorbed species, (g) a gas and (s) a solid. Formulas show which atoms are joined, and no multiple bonds.", "caveat": "In rev-vdW-DF2's tests of this slab with Cl, CO and an adatom, a finer k-mesh than the energies' moved an energy of adsorption by up to 0.02 eV (1.8%), a wider cell (where the site was the same) by 0.03 eV (2.3%), and more held layers by 0.09 eV (7.4%), where the percentages are of those energies' mean size. Its outer atoms shift off their symmetric places, in patterns that lie within 0.02 eV a cell of one another. The film is taken to be this form of the crystal, though it may grow in another, or be amorphous.", "series": ["Thermal ALD on tetragonal MoSi₂(112) with SiH4, in which the metal's precursor changes", "Thermal ALD on tetragonal MoSi₂(112) from Mo((CH3)3CN)2(N(CH3)2)2, in which the co-reactant changes", "Thermal ALD from Mo((CH3)3CN)2(N(CH3)2)2 and SiH4, in which the film or its face changes"], "conditions": "Mo((CH3)3CN)2(N(CH3)2)2 at 10 Pa for 2 s, then SiH4 at 100 Pa for 10 s, each followed by 5 s in vacuum.", "method": {"slab": "The slab was cut from the crystal at rev-vdW-DF2's lattice (a = 3.215, c = 7.867 Å), and is 8.3 Å thick, with its lowest 57% of atoms held and Si outermost. In rev-vdW-DF2 it had the lowest surface energy of 19 endings of 9 low-index faces that aren't polar, each in its smallest cell, at chemical potentials midway between those of the film's equilibria with its two neighbouring solids.", "dft": "Plane-wave PAW DFT in our DFT code. Each adsorbed fragment and each step was calculated alone on a slab about 11 to 14 Å wide. Learned potentials proposed poses and paths, and rev-vdW-DF2 gave the structures and the adsorbates' harmonic vibrations. r²SCAN+rVV10, optB88-vdW and RPBE are single points on those. optB88-vdW is close kin to rev-vdW-DF2, so their agreement shows little. RPBE has no dispersion, and can leave a molecule unbound on those structures, which acts as a false barrier to its landing, so its kinetics means little for bulky precursors.", "network": "The steps were listed by rule: the loss of each ligand, the scissions of small fragments, chosen transfers of H and of ligands, and the ways to volatile products. A step outside that list may be faster. A metal complex or silane that any of our cycles doses is taken only in the pose in which it lands, even where a step makes it on the face. Some have a form that is lower by 0.2 to about 2 eV, so such a step can be far too slow. A larger ligand breaks down only by the one or two routes that a rough search with the learned potential PET-MAD found easiest, and takes H in one order. That choice matters: for one Ru precursor, adding other cycles' carbon fragments cut the growth 7 to 600 times, and the precursor's own deposition thousands of times.", "rates": "Harmonic transition-state theory, on the adsorbates' own modes less a saddle's lowest, with those under 50 cm⁻¹ raised to that, and ideal gases with their full entropy. There's no tunnelling, and equivalent paths count once. Diffusion and a molecule's landing in its adsorbed state are assumed to have no barrier. An atom joins or leaves a solid, with no barrier, as a bare adatom. On a flat face a lone one usually lies well above the solid, so the last ligand may leave more easily at a real step or island. A metal atom can also do so with one of the face's O, as at a kink, and in a further run with one halogen. Either can give etching, which may or may not be real. Where DFT's layers of a compound film's own elements, or of Al or Zn, gather into islands, atoms also pass straight between those and the solids, which can speed etching as well as growth, though a step's values are a lone adatom's. Other atoms first have to leave theirs.", "simulation": "Our own mean-field rate equations, with 15 sites a nm² and nothing fitted to measurements, ran from the clean face for up to 100 cycles. Residues can go on building up for thousands, so even a growth that isn't marked as still changing may later fall, or stop. By-products never return, one with a metal, Si or B but no C or H leaves no faster than its vapour pressure in that functional allows (where it isn't also a reactant, and the calculated solids and 100 Pa of O2 can make it up; RPBE's is often many powers of ten above the others', and can give false etching), and the face keeps its structure. In a cycle, residues stay on top and block the face, and a solid that their chemical potentials favour is only noted. The precursor was also run by itself, on the steps that all its cycles on this face share, and once more with its metal's carbides, nitrides, oxides and phosphides free to grow and one atomic layer of the film within reach. Any carbon of its own can also become graphite, with no barrier, in a third such run, and in no other. In those three its own O, and its N except on a nitride, are crowded as its other fragments are. No other solid has a surface of its own, so the model can miss the growth of an oxide that ends a real window. The cycles ended sooner only where they repeated exactly, or were very slow to integrate. Any others are marked as still changing if their deposit varied by over 5% plus 0.005 atoms a nm² in the last 30, unless they swing. A swing's mean can depend on the time steps. The metal and each calculated compound of the film's two elements can grow, with no barrier to nucleation or to mixing, though a bare metal atom reaches a compound only through its pure solid, and one atomic layer of the earlier film can react in each cycle, or in the whole of a reactant's run by itself. Many windows rest on that depth. Si or B that nothing takes up stays adsorbed, so its dose limits itself by assumption. Bare foreign adatoms that are under 1e-20 a site name no solid, unless the face also holds islands of them, or bare carbon chains.", "crowding": "A fragment's binding weakens as in DFT's layers of it, or of one with the same two or more atoms other than H, and steeply beyond the densest, which a small cell can make too sharp for a large ligand. Any other, and NH3, is raised by the layer's spreading pressure times its van der Waals footprint, and if it's volatile by at most its binding. Any attraction in DFT's layers is left out, unless single atoms gather into islands. A gas with a calculated vapour pressure counts as volatile above 1e-4 Pa, a sharp switch that can itself start or stop the growth. Only this cycle's own layers lend their curves, so another cycle on this face may crowd the same fragment differently. A molecule that may lie on top of the layer takes almost no room, so one that evaporates slowly can pile up past a layer. A metal complex's saddle is raised as its reactants are, and any other by the mean of its two sides. There are no hydrogen bonds between unlike species, so NH3 and H2O are hindered too much. In 5678 of our rev-vdW-DF2 calculations of a fragment or a saddle in a layer of another, made after this rule was chosen, the mean rise was 0.52 eV, and 0.80 eV by this rule, whose mean error was 0.50 eV (77% of the rises' mean size). 40% of those layers were of O, CO, Cl or F, and 75% on pure metals. A full layer can jam, since a step's products need their whole size in it, which can give a false lack of growth. Growth can be very sensitive to those sizes: making one residue 7% smaller cut one cycle's a hundredfold, and giving fragments that differ only in H their own sizes, in place of one, moved some onsets by over 200 K, in several functionals alike. The model also assumes that H crowds only H, that bare metal atoms crowd only each other, that a co-reactant's own O, N, halogen, Si, B, Al or Zn species crowd only each other (but for O beside a halide or oxide precursor), and that all the rest crowd each other. In DFT's layers those groups do crowd each other. The assumption stands in for a real layer's defects and for reactions on top of it, so the groups' amounts can add up to more than a real face holds. One further run has a single group. Where a layer was calculated in two cells, and its lone fragment binds more strongly in the wider one than in the narrower, that gain is left out, as is any smaller repulsion."}, "checks_against_measurements": ["This model missed our pass mark against published processes (70% of each outcome right, and temperatures within 50 K, better than guessing their median and 75% in order). So did an earlier version, whose cases guided its changes. It ran at its own doses, on flat faces, and is fitted to no case, but wasn't built blind to any. Growth counted, self-limited or not, at any temperature that the paper tried, unless one foreign solid stayed favoured. The figures are rev-vdW-DF2's. Its new cases are too few for a pass. Of 6 processes that grew the metal, it grew it in 3, but all of those are just old cases with one more dose. In 6 that grew an oxide or a nitride, it grew no metal, but nothing else either. For 7 precursors, its temperatures of decomposition were a mean 219 K from the published ones (42% of the absolute temperature; +162 K with its sign), or 120 K (23%; +40 K) if their carbon can become graphite, against 85 K for guessing their median. Many of the published ones are only upper bounds, and one is disputed. On the old cases, which are no test of the changes, it grew the metal in 19 of the 24 that did (RPBE in 4, and rev-vdW-DF2 in 2 if every adsorbate crowds every other), and wrongly in 3 of the 11 that didn't. It was off by 78 K (16%; +58 K) in 18 lowest reported temperatures of growth, against 47 K for guessing, and by 267 K (50%; +255 K) in 8 of decomposition, or 126 K (24%; +37 K) with graphite, against 86 K. Temperatures outside 50 to 650 °C count as those ends, and without graphite 9 of the 15 precursors didn't decompose below 650 °C. Most of the processes that grew the metal burn the ligands of Ru, Rh or Ir, and none confirms the model's growth from a chloride, or of a silicide or an aluminide.", "Against the tabulated enthalpies of 26 whole reactions of 12 precursors (halides, carbonyls and RuO₄), for each molecule of precursor, the mean absolute error was 1.57 eV (47% of the mean size) in rev-vdW-DF2, 1.59 (47%) in r²SCAN+rVV10, 1.94 (57%) in optB88-vdW and 1.76 (52%) in RPBE. Every one was too far uphill in every method, so the methods' spread doesn't show this error. VASP repeated three of them in all but RPBE, and was a further 0.05 to 0.36 eV uphill (2% to 13% of the error). In rev-vdW-DF2, 93 differences between them of over 0.3 eV (5.1 on average) were 15% off, and 95% had the right sign. So rev-vdW-DF2 missed our pass mark (0.5 eV and 15%). For 3 that burn two precursors' ligands, the mean absolute error was 5.53 eV (8.9% of the mean size) in rev-vdW-DF2, 4.46 (7.1%) in r²SCAN+rVV10, 5.67 (9.1%) in optB88-vdW and 4.88 (7.8%) in RPBE. So rev-vdW-DF2 missed our pass mark (the same).", "Against 15 barriers of small molecules on Ru, Rh, Ir and NiAl, derived from measurements (three are those of functionals that match molecular beams, one of them RPBE), the mean absolute error was 0.41 eV (46% of the mean size) in rev-vdW-DF2, 0.50 (55%) in r²SCAN+rVV10, 0.35 (39%) in optB88-vdW and 0.16 (18%) in RPBE. On average rev-vdW-DF2 put the 7 from the gas 0.56 eV (77%) too low, the 5 splittings on the surface 0.29 eV (31%) too low and the 3 recombinations 0.28 eV (22%) too high. In rev-vdW-DF2, 29 differences between them of over 0.2 eV (0.87 on average) were 58% off, and 86% had the right sign. So rev-vdW-DF2 missed our pass mark (0.2 eV and 25%, with differences under 50% off and 85% right in sign). RPBE met it. Trends between faces are barely tested. No measured case had a halogen, a precursor or a large ligand, or was on Mo or a silicide.", "Against 9 binding energies of H, O and small molecules on Ru, Rh and Ir, derived from measurements, the mean absolute error was 0.33 eV (29% of the mean size) in rev-vdW-DF2, 0.49 (43%) in r²SCAN+rVV10, 0.33 (29%) in optB88-vdW and 0.29 (25%) in RPBE. In rev-vdW-DF2, all of them were too strong. RPBE's error is mostly that of NH₃ and two alkanes, which it binds too weakly or not at all. In rev-vdW-DF2, 7 differences between them of over 0.2 eV (0.61 on average) were 25% off, and 100% had the right sign. So rev-vdW-DF2 missed our pass mark (0.2 eV and 25%, with differences under 50% off and 85% right in sign). Trends between faces are barely tested. No measured case had a halogen, a precursor or a large ligand, or was on Mo or a compound."], "this_network": {"fragments": 82, "steps": {"with a saddle": 116, "with no saddle on their lowest proposed path": 5, "with an estimated top": 2}, "layers": 17}, "how_steps_are_given": "Each functional's list is the reaction energy and the barrier (electronic, in eV), and log10 of the rate constant per second at 200, 300 and 400 °C. All are for the bare face, and count from reactants that lie apart, so crowding changes them. A rate is the constant times each reactant's coverage, and a landing's is for one site at its dose's pressure. The bonds and the prefactor are rev-vdW-DF2's, and the prefactor goes with the electronic barrier at 300 °C. The lists of fastest steps rank only scissions, chosen transfers and desorption, and not additions or most other reverse steps, which may be faster.", "cycle": {"simulation": "rev-vdW-DF2's at 400 °C", "outcome": "no growth of MoSi2, with solid Si3N4 favoured", "route": "A closed route for one unit of film, which doesn't run at any useful rate. It's pieced together from the commonest steps in any of that simulation's cycles, with a preference for taking up a co-reactant and for ordinary by-products.", "net": {"reaction": "Mo((CH3)3CN)2(N(CH3)2)2(g) + 2 SiH4(g) → MoSi2(s) + (CH3)3CNH2(g) + CH3C(CH2)CH3(g) + 2 CH3NCH2(g) + 9/2 H2(g) + 1/2 N2(g)", "electronic energy, and free energy at 200, 300 and 400 °C with each gas at 1 bar, in eV": {"rev-vdW-DF2": [0.62, -3.64, -4.43, -5.23], "r²SCAN+rVV10": [0.77, -3.49, -4.28, -5.08], "optB88-vdW": [1.24, -3.02, -3.81, -4.61], "RPBE": [0.06, -4.2, -4.99, -5.79]}, "agreement": "The functionals agree on the sign at 300 °C, where they differ by up to 1.18 eV, or 27% of its mean size.", "by_other_methods": {"about": "Enthalpy at 298 K, partly from measurement. The gases and the solid's free atoms are in each method, in Gaussians, with rev-vdW-DF2's vibrations. The atoms condense by their elements' measured enthalpies of sublimation (CRC Handbook, 2000), and a compound forms from its elements in rev-vdW-DF2. It has no spin–orbit coupling, whose lowering of a heavy atom would put deposition further downhill. No rate or simulation uses it. Against the tabulated enthalpies of 12 reductions of gaseous halides and oxides by H₂, the mean absolute error was 0.46 eV (20% of the mean size) in ωB97M-V, 0.55 (23%) in ωB97M(2) and 0.35 (15%) in CCSD(T). So ωB97M-V missed our pass mark (0.5 eV and 15%). On the 26 reactions by which the slabs' methods were checked, the mean absolute error was 0.72 eV (21% of the mean size) in ωB97M-V, 0.85 (25%) in ωB97M(2) and 0.32 (9.4%) in CCSD(T). On the 3 that burn ligands, the mean absolute error was 1.68 eV (2.7% of the mean size) in ωB97M-V, 1.68 (2.7%) in ωB97M(2) and 0.32 (2.1%) in CCSD(T) (on the 1 that gave a value). No scored case had Rh or Ir.", "enthalpy_at_25_°C_eV": {"ωB97M-V": -1.28, "ωB97M(2)": -0.36}}}, "doses": [{"dose": "Mo((CH3)3CN)2(N(CH3)2)2", "sum": "Mo((CH3)3CN)2(N(CH3)2)2(g) + 2 Si* → MoSi2(s) + (CH3)3CNH2(g) + CH3C(CH2)CH3(g) + 2 CH3NCH2(g) + 1/2 H2(g) + N*", "steps": [{"step": "Mo((CH3)3CN)2(N(CH3)2)2(g) → Mo((CH3)3CN)2(N(CH3)2)2*", "rev-vdW-DF2": [-3.08, 0.0, 3.7, 3.6, 3.6], "r²SCAN+rVV10": [-3.47, 0.0, 3.7, 3.6, 3.6], "optB88-vdW": [-3.25, 0.0, 3.7, 3.6, 3.6], "RPBE": [-0.06, 0.0, -7.0, -6.8, -6.7]}, {"step": "Mo((CH3)3CN)2(N(CH3)2)2* → Mo((CH3)3CN)2(N(CH3)2)* + N(CH3)2*", "rev-vdW-DF2": [-1.5, 0.3, 9.8, 10.4, 10.8], "r²SCAN+rVV10": [-1.59, 0.36, 9.3, 9.9, 10.4], "optB88-vdW": [-1.4, 0.3, 9.8, 10.4, 10.8], "RPBE": [-1.81, 0.23, 10.6, 11.0, 11.3], "bonds_at_the_saddle": "Mo–N 3.82 Å", "log10_prefactor": 13.0}, {"step": "Mo((CH3)3CN)2(N(CH3)2)* → Mo((CH3)3CN)2* + N(CH3)2*", "rev-vdW-DF2": [-0.67, 0.38, 9.8, 10.5, 10.9], "r²SCAN+rVV10": [-0.84, 0.49, 8.6, 9.5, 10.1], "optB88-vdW": [-0.62, 0.37, 9.9, 10.6, 11.0], "RPBE": [-0.71, 0.24, 11.3, 11.7, 12.0], "bonds_at_the_saddle": "Mo–N 2.98 Å", "log10_prefactor": 13.8}, {"step": "Mo((CH3)3CN)2* → Mo((CH3)3CN)* + (CH3)3CN*", "rev-vdW-DF2": [-0.15, 1.24, -0.8, 1.5, 3.1], "r²SCAN+rVV10": [-0.09, 1.34, -1.8, 0.6, 2.4], "optB88-vdW": [-0.14, 1.24, -0.7, 1.5, 3.1], "RPBE": [-0.35, 1.39, -2.4, 0.2, 2.0], "bonds_at_the_saddle": "Mo–N 2.51 Å", "log10_prefactor": 12.4}, {"step": "Mo((CH3)3CN)* → Mo(CH3C(CH2)(CH3)N)* + H*", "rev-vdW-DF2": [-0.11, 1.04, 2.8, 4.5, 5.7], "r²SCAN+rVV10": [-0.06, 1.13, 1.9, 3.7, 5.0], "optB88-vdW": [-0.12, 1.11, 2.1, 3.9, 5.2], "RPBE": [-0.08, 1.16, 1.5, 3.5, 4.8], "bonds_at_the_saddle": "C–H 1.78 Å", "log10_prefactor": 13.7}, {"step": "Mo(CH3C(CH2)(CH3)N)* → Mo* + CH3C(CH2)(CH3)N*", "note": "Its lowest proposed path only rose, with no saddle, so the barrier is a lower bound for that path.", "rev-vdW-DF2": [-0.03, 0.88, 2.9, 4.5, 5.7], "r²SCAN+rVV10": [-0.14, 0.69, 5.0, 6.2, 7.1], "optB88-vdW": [-0.04, 0.87, 3.0, 4.6, 5.8], "RPBE": [0.33, 1.3, -1.6, 0.8, 2.5], "log10_prefactor": 12.3}, {"step": "CH3C(CH2)(CH3)N* → CH3C(CH2)CH3* + N*", "rev-vdW-DF2": [0.18, 0.8, 5.9, 7.4, 8.4], "r²SCAN+rVV10": [0.17, 0.87, 5.2, 6.8, 7.9], "optB88-vdW": [0.14, 0.74, 6.6, 7.9, 8.8], "RPBE": [0.06, 0.57, 8.4, 9.4, 10.1], "bonds_at_the_saddle": "C–N 2.62 Å", "log10_prefactor": 14.4}, {"step": "CH3C(CH2)CH3* → CH3C(CH2)CH3(g)", "rev-vdW-DF2": [1.19, 1.19, 6.0, 8.1, 9.5], "r²SCAN+rVV10": [1.34, 1.34, 4.4, 6.7, 8.4], "optB88-vdW": [1.19, 1.19, 5.9, 8.0, 9.4], "RPBE": [0.23, 0.23, 13.0, 13.1, 13.1], "log10_prefactor": 18.5}, {"step": "N(CH3)2* → CH3NCH2* + H*", "times": "2", "rev-vdW-DF2": [0.32, 1.15, 1.5, 3.4, 4.7], "r²SCAN+rVV10": [0.26, 1.2, 0.9, 2.9, 4.3], "optB88-vdW": [0.31, 1.17, 1.2, 3.1, 4.5], "RPBE": [0.48, 1.32, -0.3, 1.9, 3.4], "bonds_at_the_saddle": "C–H 1.75 Å", "log10_prefactor": 13.5}, {"step": "(CH3)3CN* + H* → (CH3)3CNH*", "rev-vdW-DF2": [0.22, 1.66, -3.6, -0.7, 1.4], "r²SCAN+rVV10": [0.21, 1.71, -4.2, -1.1, 1.1], "optB88-vdW": [0.23, 1.73, -4.3, -1.2, 1.0], "RPBE": [-0.26, 1.62, -3.2, -0.3, 1.8], "bonds_at_the_saddle": "N–H 1.59 Å", "log10_prefactor": 14.0}, {"step": "(CH3)3CNH* + H* → (CH3)3CNH2*", "rev-vdW-DF2": [0.36, 1.37, -1.2, 1.2, 3.0], "r²SCAN+rVV10": [0.4, 1.5, -2.6, 0.1, 2.0], "optB88-vdW": [0.45, 1.45, -2.1, 0.5, 2.3], "RPBE": [0.4, 1.48, -2.4, 0.3, 2.1], "bonds_at_the_saddle": "N–H 1.54 Å", "log10_prefactor": 13.3}, {"step": "(CH3)3CNH2* → (CH3)3CNH2(g)", "rev-vdW-DF2": [1.37, 1.37, 3.7, 6.0, 7.6], "r²SCAN+rVV10": [1.51, 1.51, 2.2, 4.7, 6.5], "optB88-vdW": [1.41, 1.41, 3.3, 5.6, 7.3], "RPBE": [0.55, 0.55, 12.4, 13.1, 13.1], "log10_prefactor": 18.0}, {"step": "CH3NCH2* → CH3NCH2(g)", "times": "2", "rev-vdW-DF2": [1.63, 1.63, 1.2, 4.1, 6.1], "r²SCAN+rVV10": [1.82, 1.82, -0.8, 2.5, 4.7], "optB88-vdW": [1.66, 1.66, 1.0, 3.9, 5.9], "RPBE": [0.84, 0.84, 9.7, 11.1, 12.0], "log10_prefactor": 18.5}, {"step": "2 H* → H2*", "times": "1/2", "rev-vdW-DF2": [0.98, 1.68, -3.9, -0.9, 1.2], "r²SCAN+rVV10": [1.19, 1.86, -5.8, -2.5, -0.1], "optB88-vdW": [1.0, 1.76, -4.7, -1.6, 0.6], "RPBE": [0.97, 1.75, -4.6, -1.5, 0.7], "bonds_at_the_saddle": "H–H 0.95 Å", "log10_prefactor": 13.8}, {"step": "H2* → H2(g)", "times": "1/2", "rev-vdW-DF2": [0.06, 0.06, 11.5, 11.4, 11.4], "r²SCAN+rVV10": [0.06, 0.06, 11.5, 11.5, 11.4], "optB88-vdW": [0.08, 0.08, 11.3, 11.3, 11.2], "RPBE": [-0.02, 0.0, 12.3, 12.1, 12.0], "log10_prefactor": 12.0}, {"step": "Mo* → Mo(s)", "reaction_energy_eV": {"rev-vdW-DF2": -0.7, "r²SCAN+rVV10": -0.64, "optB88-vdW": -0.71, "RPBE": -0.48}}, {"step": "1/2 Mo(s) + Si* → 1/2 MoSi2(s)", "times": "2", "reaction_energy_eV": {"rev-vdW-DF2": -0.72, "r²SCAN+rVV10": -0.85, "optB88-vdW": -0.66, "RPBE": -0.72}}]}, {"dose": "SiH4", "sum": "2 SiH4(g) + N* → 4 H2(g) + 1/2 N2(g) + 2 Si*", "steps": [{"step": "SiH4(g) → SiH4*", "times": "2", "rev-vdW-DF2": [-0.23, 0.0, 5.2, 5.1, 5.1], "r²SCAN+rVV10": [-0.22, 0.0, 5.2, 5.1, 5.1], "optB88-vdW": [-0.28, 0.0, 5.2, 5.1, 5.1], "RPBE": [0.1, 0.1, 3.1, 3.6, 3.9]}, {"step": "SiH4* → SiH3* + H*", "times": "2", "rev-vdW-DF2": [-1.08, 0.46, 6.4, 7.2, 7.7], "r²SCAN+rVV10": [-1.25, 0.39, 7.2, 7.8, 8.3], "optB88-vdW": [-1.06, 0.55, 5.5, 6.4, 7.0], "RPBE": [-1.09, 0.6, 5.0, 6.0, 6.7], "bonds_at_the_saddle": "Si–H 1.83 Å", "log10_prefactor": 11.2}, {"step": "SiH3* → SiH2* + H*", "times": "2", "rev-vdW-DF2": [-0.35, 0.28, 8.9, 9.3, 9.6], "r²SCAN+rVV10": [-0.47, 0.24, 9.2, 9.6, 9.9], "optB88-vdW": [-0.28, 0.4, 7.5, 8.2, 8.7], "RPBE": [-0.2, 0.49, 6.6, 7.4, 8.0], "bonds_at_the_saddle": "Si–H 1.99 Å", "log10_prefactor": 11.7}, {"step": "SiH2* → SiH* + H*", "times": "2", "rev-vdW-DF2": [-0.22, 0.57, 6.9, 7.9, 8.6], "r²SCAN+rVV10": [-0.29, 0.65, 6.1, 7.3, 8.1], "optB88-vdW": [-0.13, 0.63, 6.4, 7.4, 8.2], "RPBE": [-0.25, 0.64, 6.2, 7.3, 8.1], "bonds_at_the_saddle": "Si–H 2.00 Å", "log10_prefactor": 13.0}, {"step": "SiH* → Si* + H*", "times": "2", "rev-vdW-DF2": [-0.4, 0.44, 8.8, 9.6, 10.1], "r²SCAN+rVV10": [-0.34, 0.53, 7.9, 8.8, 9.5], "optB88-vdW": [-0.42, 0.46, 8.6, 9.4, 10.0], "RPBE": [-0.44, 0.44, 8.8, 9.6, 10.1], "bonds_at_the_saddle": "Si–H 1.57 Å", "log10_prefactor": 13.4}, {"step": "2 H* → H2*", "times": "4", "values": "as above"}, {"step": "H2* → H2(g)", "times": "4", "values": "as above"}, {"step": "2 N* → N2*", "times": "1/2", "rev-vdW-DF2": [1.78, 2.81, -16.4, -11.2, -7.6], "r²SCAN+rVV10": [1.93, 3.0, -18.4, -12.9, -9.0], "optB88-vdW": [1.82, 2.87, -17.1, -11.8, -8.0], "RPBE": [1.1, 2.73, -15.5, -10.5, -6.9], "bonds_at_the_saddle": "N–N 1.85 Å", "log10_prefactor": 13.5}, {"step": "N2* → N2(g)", "times": "1/2", "rev-vdW-DF2": [0.12, 0.12, 12.1, 12.2, 12.2], "r²SCAN+rVV10": [0.12, 0.12, 12.1, 12.2, 12.2], "optB88-vdW": [0.16, 0.16, 11.7, 11.9, 11.9], "RPBE": [-0.06, 0.0, 13.0, 13.1, 13.1], "log10_prefactor": 13.3}]}]}, "competing_reactions": {"fastest_steps_of_each_reactant_and_ligand": {"Mo((CH3)3CN)2(N(CH3)2)2*": [{"step": "Mo((CH3)3CN)2(N(CH3)2)2* → Mo((CH3)3CN)2(N(CH3)2)* + N(CH3)2*", "values": "as above"}, {"step": "Mo((CH3)3CN)2(N(CH3)2)2* + H* → Mo((CH3)3CN)2(N(CH3)2)* + HN(CH3)2*", "rev-vdW-DF2": [-1.14, 1.59, -2.4, 0.4, 2.4], "r²SCAN+rVV10": [-1.21, 1.73, -4.0, -0.9, 1.3], "optB88-vdW": [-0.95, 1.68, -3.4, -0.4, 1.8], "RPBE": [-1.35, 1.57, -2.3, 0.5, 2.5], "bonds_at_the_saddle": "Mo–N 3.65 Å, N–H 1.45 Å", "log10_prefactor": 14.4}, {"step": "Mo((CH3)3CN)2(N(CH3)2)2* → Mo((CH3)3CN)2(CH3NCH2)(N(CH3)2)* + H*", "rev-vdW-DF2": [0.04, 1.36, -2.2, 0.2, 1.8], "r²SCAN+rVV10": [-0.03, 1.47, -3.3, -0.8, 1.0], "optB88-vdW": [0.07, 1.39, -2.4, 0.0, 1.7], "RPBE": [-0.18, 2.11, -10.1, -6.4, -3.7], "bonds_at_the_saddle": "C–H 1.62 Å", "log10_prefactor": 12.2}, {"step": "Mo((CH3)3CN)2(N(CH3)2)2* → Mo((CH3)3CN)2(N(CH3)2)2(g)", "rev-vdW-DF2": [3.08, 3.08, -8.6, -3.1, 0.7], "r²SCAN+rVV10": [3.47, 3.47, -12.7, -6.5, -2.1], "optB88-vdW": [3.25, 3.25, -10.4, -4.6, -0.5], "RPBE": [0.06, 0.06, 13.0, 13.1, 13.1], "log10_prefactor": 24.0}], "SiH4*": [{"step": "SiH4* → SiH4(g)", "rev-vdW-DF2": [0.23, 0.23, 11.5, 11.7, 11.8], "r²SCAN+rVV10": [0.22, 0.22, 11.5, 11.8, 11.9], "optB88-vdW": [0.28, 0.28, 11.0, 11.3, 11.5], "RPBE": [-0.1, 0.0, 13.0, 13.1, 13.1], "log10_prefactor": 13.7}, {"step": "SiH4* → SiH3* + H*", "values": "as above"}], "(CH3)3CN*": [{"step": "(CH3)3CN* → CH3C(CH2)(CH3)N* + H*", "rev-vdW-DF2": [-0.4, 1.81, -5.0, -1.9, 0.3], "r²SCAN+rVV10": [-0.52, 1.79, -4.8, -1.7, 0.5], "optB88-vdW": [-0.41, 1.91, -6.0, -2.7, -0.4], "RPBE": [-0.38, 1.85, -5.4, -2.2, 0.0], "bonds_at_the_saddle": "C–H 1.47 Å", "log10_prefactor": 14.1}], "N(CH3)2*": [{"step": "N(CH3)2* → CH3NCH2* + H*", "values": "as above"}]}, "the_precursor_alone": {"about": "One dose and purge of the precursor on the clean face at 400 °C, in rev-vdW-DF2's simulation.", "gases_given_off_less_taken_up_per_nm2": {"CH3NCH2(g)": 9.3, "CH3C(CH2)CH3(g)": 7.7, "H2(g)": 6.6, "Mo((CH3)3CN)2(N(CH3)2)2(g)": -4.7, "(CH3)3CNH2(g)": 1.7, "HN(CH3)2(g)": 0.16, "NH3(g)": 0.027}, "left_on_each_nm2": {"N*": 7.7, "H*": 0.12}, "one_of_its_routes": "3/7 MoSi2(s) + Mo((CH3)3CN)2(N(CH3)2)2(g) → 2/7 Mo5Si3(s) + (CH3)3CNH2(g) + CH3C(CH2)CH3(g) + 2 CH3NCH2(g) + 1/2 H2(g) + N*", "steps": [{"step": "Mo((CH3)3CN)2(N(CH3)2)2(g) → Mo((CH3)3CN)2(N(CH3)2)2*", "values": "as above"}, {"step": "Mo((CH3)3CN)2(N(CH3)2)2* → Mo((CH3)3CN)2(N(CH3)2)* + N(CH3)2*", "values": "as above"}, {"step": "Mo((CH3)3CN)2(N(CH3)2)* → Mo((CH3)3CN)2* + N(CH3)2*", "values": "as above"}, {"step": "Mo((CH3)3CN)2* → Mo((CH3)3CN)* + (CH3)3CN*", "values": "as above"}, {"step": "Mo((CH3)3CN)* → Mo(CH3C(CH2)(CH3)N)* + H*", "values": "as above"}, {"step": "Mo(CH3C(CH2)(CH3)N)* → Mo* + CH3C(CH2)(CH3)N*", "values": "as above"}, {"step": "CH3C(CH2)(CH3)N* → CH3C(CH2)CH3* + N*", "values": "as above"}, {"step": "CH3C(CH2)CH3* → CH3C(CH2)CH3(g)", "values": "as above"}, {"step": "N(CH3)2* → CH3NCH2* + H*", "times": "2", "values": "as above"}, {"step": "(CH3)3CN* + H* → (CH3)3CNH*", "values": "as above"}, {"step": "(CH3)3CNH* + H* → (CH3)3CNH2*", "values": "as above"}, {"step": "(CH3)3CNH2* → (CH3)3CNH2(g)", "values": "as above"}, {"step": "CH3NCH2* → CH3NCH2(g)", "times": "2", "values": "as above"}, {"step": "2 H* → H2*", "times": "1/2", "values": "as above"}, {"step": "H2* → H2(g)", "times": "1/2", "values": "as above"}, {"step": "Mo* → Mo(s)", "values": "as above"}, {"step": "5/7 MoSi2(s) → 1/7 Mo5Si3(s) + Si*", "times": "2", "reaction_energy_eV": {"rev-vdW-DF2": 0.59, "r²SCAN+rVV10": 0.69, "optB88-vdW": 0.53, "RPBE": 0.58}}, {"step": "1/2 Mo(s) + Si* → 1/2 MoSi2(s)", "times": "2", "values": "as above"}]}, "by_thermodynamics": {"about": "Each reactant's most favourable overall reaction by itself or with the film, whatever its rate, among the calculated solids and this network's gases, by rev-vdW-DF2's free energy at 300 °C.", "Mo((CH3)3CN)2(N(CH3)2)2": {"reaction": "13/6 MoSi2(s) + Mo((CH3)3CN)2(N(CH3)2)2(g) → Si3N4(s) + 19/6 MoC(s) + 4/3 SiC(s) + 15/2 CH4(g)", "electronic energy, and free energy at 200, 300 and 400 °C with each gas at 1 bar, in eV": {"rev-vdW-DF2": [-10.04, -14.23, -14.95, -15.66], "r²SCAN+rVV10": [-10.97, -15.16, -15.88, -16.59], "optB88-vdW": [-10.77, -14.96, -15.68, -16.39], "RPBE": [-8.23, -12.43, -13.14, -13.85]}, "agreement": "The functionals agree on the sign at 300 °C, where they differ by up to 2.74 eV, or 18% of its mean size."}, "SiH4": {"reaction": "SiH4(g) → Si(s) + 2 H2(g)", "electronic energy, and free energy at 200, 300 and 400 °C with each gas at 1 bar, in eV": {"rev-vdW-DF2": [-0.24, -0.74, -0.84, -0.94], "r²SCAN+rVV10": [-0.18, -0.69, -0.78, -0.88], "optB88-vdW": [-0.2, -0.7, -0.8, -0.9], "RPBE": [0.0, -0.51, -0.6, -0.7]}, "agreement": "The functionals agree on the sign at 300 °C, where they differ by up to 0.24 eV, or 32% of its mean size."}}, "decomposition_in_the_gas": {"method": "Single points in Gaussian bases in our DFT code, on PBE0-D3(BJ) structures, for the single steps that a search with the learned potential OrbMol-v2 found likeliest. Saddles have transition-state theory's rates, and bonds that break without one a ceiling, from rejoining at every collision. The rates are for 10 Pa of the vapour in 100 Pa of N2, and are forward ones alone, so less is lost where the products rejoin. Surfaces, chains and routes of several steps aren't counted, and can be far faster. Against 5 measured rates of silanes' and aluminium alkyls' eliminations at high pressure, the rates were off by a mean factor of 18.1 in ωB97M-V, 19.8 in PBE0-D3(BJ) and 86.0 in r²SCAN-D4. As free-energy barriers, in ωB97M-V, 8 differences between them of over 0.2 eV (0.68 on average) were 29% off, and 100% had the right sign. So ωB97M-V missed our pass mark (tenfold, with differences under 50% off and 85% right in sign). No transition metal's rate was checked, nor the slowing at low pressure. These rates aren't in the simulation.", "Mo((CH3)3CN)2(N(CH3)2)2": {"fastest_at_400_°C": "Mo((CH3)3CN)2(N(CH3)2)2 → Mo(CH3C(CH3)N)((CH3)3CN)(N(CH3)2)2 + CH3", "log10 of a ceiling on the calculated channels' forward rate per second at 200, 300 and 400 °C": {"ωB97M-V": [-6.4, -2.9, 0.1], "PBE0-D3(BJ)": [-5.2, -2.0, 0.5], "r²SCAN-D4": [-5.2, -1.6, 1.5], "ωB97M(2)": [-6.3, -3.0, -0.6]}}, "SiH4": {"fastest_at_400_°C": "SiH4 → SiH2 + H2", "doubts": ["This molecule is one of the check's. At 837 °C and high pressure, ωB97M-V's rate for single molecules is 7.4 times too slow."], "log10 of the calculated channels' forward rate per second at 200, 300 and 400 °C": {"ωB97M-V": [-13.9, -9.4, -6.3], "PBE0-D3(BJ)": [-14.8, -10.2, -6.9], "r²SCAN-D4": [-15.2, -10.5, -7.2], "ωB97M(2)": [-14.9, -10.2, -7.0], "CCSD(T)": [-14.4, -9.8, -6.7]}}}}, "simulated_growth": {"about": "Simulated every 25 °C. Growth is the metal's atoms a nm² in the last cycle, and counts from 0.15. It's unlimited, as in chemical vapour deposition, if it's over 30 or if a dose of the precursor by itself still deposits over a quarter as much after 200 to 1,900 s of it, on the shared steps, which lack any traps or routes that this cycle's add. That deposit may then still be changing, by tenfold or more. What one reactant deposits otherwise is named at about that share, and etching is a net loss of the metal. Such rates assume an endless supply of gas. Self-limited growth needn't be saturated, since the cycle may clear the residues that stop a reactant by itself. A window is where growth is self-limited, the metal's share of the deposit is within 9 at.% of the film's, the precursor doesn't go on depositing with its residues, and no foreign solid is named. One is named only if it's favoured at the end of every dose (in unlimited growth, of the precursor's), among the elements and the incomplete set of compounds, nearly all binary, that were calculated. The face also has to hold over one atom a nm² of each of its foreign elements, even if only in whole ligands, so a solid may be favoured within a window too. Of several, the one that gains most for each of its atoms is named, though another may be more stable. All four functionals put every checked deposition from a halide, a carbonyl or RuO4 too far uphill, by about half of its enthalpy's mean size, so a lack of growth, or etching, may be false even where they agree.", "doubt": "Any metal from the precursor by itself grows at this compound face's rates, though it would soon cover the face, so such growth may be false. The precursor's carbon has no sink in the model's main runs, so any that stays shuts the face, and limits the growth by assumption. A lack of deposition by the precursor alone, or a window's upper end, is therefore no sign that it's stable. In the other limit, if its carbon can also become graphite with no barrier, which may be too easy, the precursor alone first goes on depositing at 500 °C in rev-vdW-DF2. Only bare C atoms and chains become graphite, so any other fragments can jam the face, and delay that by over 100 K. Near or below the simulated amounts of N* and Si*, DFT's layers rebuild the face or react, so their saturation is unsure, and a real face may go on reacting.", "rev-vdW-DF2": {"outcomes": {"50 to 475 °C": "no growth of MoSi2, with solid Si3N4 favoured", "500 to 650 °C": "unlimited growth, with solid Si3N4 favoured; the precursor by itself deposits more if its residues can form MoN"}, "°C": [100, 150, 200, 250, 300, 350, 400], "Mo in a cycle": [0, 0, 0.0079, 0.014, 0, 0, 0.0058], "Si in a cycle": [0, 0, 0.016, 0.028, 0, 0, 0.011], "Mo from the precursor alone, with no sink for its carbon": [0, 0, 0.011, 0.011, 0.011, 0, 0], "Mo from the precursor alone, if its residues can form solids, and its carbon graphite, with no barrier": [0, 0, 0.028, 0.023, 0.015, 0.0059, 0], "still_changing_in_the_last_cycle": "175 to 300 °C", "earlier_cycles_that_did_grow_where_the_last_doesn't,_if_ten_or_more": {"250 °C": 12, "275 °C": 12, "300 °C": 10}, "C left in broken ligands by its first dose": [0, 0, 0, 0.0056, 0], "at_400_°C_where_the_cycles_give_no_growth": {"left_on_each_nm2": {"Si*": 17, "N*": 10}, "most_limiting_step": "2 N* → N2*, in the dose and purge of SiH4. Its barrier on the bare face is 2.81 eV. Made ten times faster both ways, it raises the growth a few cycles later from 0.0058 to 0.032, the most of 18 tried that pile up no residue. Over the last 20 of 200 more cycles the mean growth is 0.037 with that haste, and 0.0058 without."}}, "r²SCAN+rVV10": {"outcomes": {"50 to 225 °C": "no growth of MoSi2, with solid Si3N4 favoured", "250 to 300 °C": "no growth of MoSi2, with solid Si3N4 favoured; the precursor by itself deposits more if its residues can form MoN", "325 to 525 °C": "no growth of MoSi2, with solid Si3N4 favoured", "550 to 650 °C": "unlimited growth, with solid Si3N4 favoured; the precursor by itself deposits more if its residues can form MoN"}, "°C": [100, 150, 200, 250, 300, 350, 400], "Mo in a cycle": [0, 0, 0.024, 0.0067, 0, 0, 0], "Si in a cycle": [0, 0, 0.047, 0.013, 0.0097, 0, 0], "Mo from the precursor alone, with no sink for its carbon": [0, 0, 0.021, 0.025, 0.0056, 0, 0], "the same if its residues can form solids": [0, 0, 0.025, 0.18, 0.85, 0, 0], "Mo from the precursor alone, if its residues can form solids, and its carbon graphite, with no barrier": [0, 0, 0.025, 0.18, 0.85, 0, 0], "still_changing_in_the_last_cycle": "225 to 300 °C", "earlier_cycles_that_did_grow_where_the_last_doesn't,_if_ten_or_more": {"225 °C": 18, "250 °C": 19, "275 °C": 15, "300 °C": 13, "325 °C": 11}, "C left in broken ligands by its first dose": [0.03, 0.4, 0.033, 0, 0, 0, 0], "at_400_°C_where_the_cycles_give_no_growth": {"left_on_each_nm2": {"Si*": 17, "N*": 11, "H*": 0.076}, "most_limiting_step": "None was found within a few cycles, but making 2 N* → N2* ten times faster both ways helps later. Over the last 20 of 200 more cycles the mean growth is 0.0035 with that haste, and 0.00059 without. No other step was followed so long."}}, "optB88-vdW": {"outcomes": {"50 to 500 °C": "no growth of MoSi2, with solid Si3N4 favoured", "525 to 650 °C": "unlimited growth, with solid Si3N4 favoured; the precursor by itself deposits more if its residues can form MoN"}, "°C": [100, 150, 200, 250, 300, 350, 400], "Mo in a cycle": [0, 0, 0.0083, 0.018, 0.0083, 0, 0], "Si in a cycle": [0.0057, 0, 0.017, 0.037, 0.017, 0, 0], "Mo from the precursor alone, with no sink for its carbon": [0, 0, 0.023, 0.0055, 0.011, 0.021, 0], "Mo from the precursor alone, if its residues can form solids, and its carbon graphite, with no barrier": [0, 0, 0.027, 0.012, 0.025, 0.006, 0], "still_changing_in_the_last_cycle": "200 to 325 °C", "earlier_cycles_that_did_grow_where_the_last_doesn't,_if_ten_or_more": {"275 °C": 14, "300 °C": 11, "325 °C": 10}, "C left in broken ligands by its first dose": [0, 0, 0, 0, 0.011], "at_400_°C_where_the_cycles_give_no_growth": {"left_on_each_nm2": {"Si*": 17, "N*": 11}, "most_limiting_step": "2 N* → N2*, in the dose and purge of SiH4. Its barrier on the bare face is 2.87 eV. Made ten times faster both ways, it raises the growth a few cycles later from 0.0019 to 0.0051, the most of 18 tried that pile up no residue. Over the last 20 of 200 more cycles the mean growth is 0.011 with that haste, and 0.0017 without."}}, "RPBE": {"outcomes": {"50 to 650 °C": "no growth of MoSi2"}, "°C": [100, 150, 200, 250, 300, 350, 400], "Mo in a cycle": [0, 0, 0, 0, 0, 0, 0], "Si in a cycle": [0, 0, 0, 0, 0, 0, 0], "Mo from the precursor alone, with no sink for its carbon": [0, 0, 0, 0, 0, 0, 0], "Mo from the precursor alone, if its residues can form solids, and its carbon graphite, with no barrier": [0, 0, 0, 0, 0, 0, 0], "C left in broken ligands by its first dose": [0, 0, 0, 0, 0, 0, 0], "at_400_°C_where_the_cycles_give_no_growth": {"left_on_each_nm2": {"Si*": 6.4, "H*": 0.053}, "most_limiting_step": "Mo((CH3)3CN)2(N(CH3)2)2* → Mo((CH3)3CN)2(N(CH3)2)* + N(CH3)2*, in the dose and purge of Mo((CH3)3CN)2(N(CH3)2)2. Its barrier on the bare face is 0.23 eV. Made ten times faster both ways, it raises the growth a few cycles later from 8.6e-08 to 7.7e-07, the most of 19 tried that pile up no residue. Over the last 20 of 200 more cycles the mean growth is 7.7e-07 with that haste, and 8.6e-08 without."}}, "rev-vdW-DF2, if every adsorbate crowds every other": {"50 to 275 °C": "no growth of MoSi2, with solid Si3N4 favoured", "300 to 375 °C": "no growth of MoSi2, with solid Si3N4 favoured; the precursor by itself deposits more if its residues can form MoN", "400 to 450 °C": "no growth of MoSi2, with solid Si3N4 favoured", "475 °C": "unlimited growth, off the film's composition, with solid Si3N4 favoured", "500 °C": "unlimited growth, off the film's composition, with solid Si3N4 favoured; the precursor by itself deposits more if its residues can form MoN", "525 to 625 °C": "unlimited growth, with solid Si3N4 favoured; the precursor by itself deposits more if its residues can form MoN", "650 °C": "no growth of MoSi2; the precursor by itself deposits more if its residues can form MoN"}}, "one_simulated_cycle": {"about": "Cycle 100 of rev-vdW-DF2's simulation at 400 °C, on each nm². Only the largest amounts are given.", "doses": [{"dose": "Mo((CH3)3CN)2(N(CH3)2)2", "gases_given_off_less_taken_up": {"CH3C(CH2)CH3(g)": 0.011, "CH3NCH2(g)": 0.011, "H2(g)": 0.011, "Mo((CH3)3CN)2(N(CH3)2)2(g)": -0.0058}, "left_after_its_purge": {"Si*": 17, "N*": 10}, "change_in_solids": {}}, {"dose": "SiH4", "gases_given_off_less_taken_up": {"H2(g)": 0.024, "SiH4(g)": -0.011}, "left_after_its_purge": {"Si*": 17, "N*": 10}, "change_in_solids": {}}]}, "simulated_window_up_to_400_°C": {"rev-vdW-DF2": "none", "r²SCAN+rVV10": "none", "optB88-vdW": "none", "RPBE": "none", "agreement": "No functional has one.", "rev-vdW-DF2, if every adsorbate crowds every other": "none"}}